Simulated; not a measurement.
{"series": "Ions by the loss of Cl from IClₙ, in the gas", "what_changes": "the number of Cl ligands, n", "about": "These values are gathered from the members' own records, and the series may have further members that aren't given here. A pair of members is compared in the methods that have both. The methods disagree on it if two put it in opposite orders, each by more than any stated margin, and it's otherwise too close to tell if one is within that margin. Signs are counted likewise. A percentage is null where the mean size is within the margin. Agreement between methods doesn't show that they're right.", "quantities": [{"quantity": "the threshold at 0 K of dissociative attachment, with the electron on what is lost, in eV", "methods_and_checks": ["A threshold is the least energy that an electron has to bring for the parts at rest, with no barrier or resonance calculated, and a negative one means that the step gives out energy. Single points in PySCF, in a triple-zeta basis with diffuse functions (quadruple zeta for CCSD(T)), on ωB97X-D3(BJ) structures, with a shared spin–orbit shift and, unless the value is vertical, zero-point energy. A member may never have been made. Each ion has the lowest form that any start reached. Other isomers weren't searched for, and may lie lower. Thresholds of attachment aren't checked against measurements."], "members": [{"member": "e⁻ + ICl → I + Cl⁻", "ωB97M-V": -1.55, "PBE0-D3(BJ)": -1.39, "r²SCAN-D4": -1.47, "B2GP-PLYP-D3(BJ)": -1.54, "CCSD(T)": -1.49}, {"member": "e⁻ + ICl2 → ICl + Cl⁻", "ωB97M-V": -2.76, "PBE0-D3(BJ)": -2.42, "r²SCAN-D4": -2.3, "B2GP-PLYP-D3(BJ)": -2.65, "CCSD(T)": -2.74}, {"member": "e⁻ + ICl3 → ICl2 + Cl⁻", "ωB97M-V": -2.01, "PBE0-D3(BJ)": -1.91, "r²SCAN-D4": -1.97, "B2GP-PLYP-D3(BJ)": -1.98, "CCSD(T)": -1.91}], "agreement": {"margin": 0.05, "all methods": {"on_each_member's_sign": {"agree": 3, "disagree": 0}, "on_each_pair's_order": {"agree": 3, "disagree": 0}}, "PBE0-D3(BJ) against ωB97M-V": {"on_each_member's_sign": {"agree": 3, "disagree": 0}, "on_each_pair's_order": {"agree": 3, "disagree": 0}, "mean_difference": 0.2, "mean_absolute_difference_as_percent_of_the_mean_size": 9.5, "mean_absolute_difference_in_changes_between_members_as_percent_of_their_mean_size": 19.8}, "r²SCAN-D4 against ωB97M-V": {"on_each_member's_sign": {"agree": 3, "disagree": 0}, "on_each_pair's_order": {"agree": 3, "disagree": 0}, "mean_difference": 0.193, "mean_absolute_difference_as_percent_of_the_mean_size": 9.2, "mean_absolute_difference_in_changes_between_members_as_percent_of_their_mean_size": 34.7}, "B2GP-PLYP-D3(BJ) against ωB97M-V": {"on_each_member's_sign": {"agree": 3, "disagree": 0}, "on_each_pair's_order": {"agree": 3, "disagree": 0}, "mean_difference": 0.05, "mean_absolute_difference_as_percent_of_the_mean_size": 2.4, "mean_absolute_difference_in_changes_between_members_as_percent_of_their_mean_size": 8.3}, "CCSD(T) against ωB97M-V": {"on_each_member's_sign": {"agree": 3, "disagree": 0}, "on_each_pair's_order": {"agree": 3, "disagree": 0}, "mean_difference": 0.06, "mean_absolute_difference_as_percent_of_the_mean_size": 2.8, "mean_absolute_difference_in_changes_between_members_as_percent_of_their_mean_size": 6.6}}}, {"quantity": "the threshold at 0 K of dissociative ionisation, in eV", "methods_and_checks": ["A threshold is the least energy that an electron has to bring for the parts at rest, with no barrier or resonance calculated, and a negative one means that the step gives out energy. Single points in PySCF, in a triple-zeta basis with diffuse functions (quadruple zeta for CCSD(T)), on ωB97X-D3(BJ) structures, with a shared spin–orbit shift and, unless the value is vertical, zero-point energy. A member may never have been made. Each ion has the lowest form that any start reached. Other isomers weren't searched for, and may lie lower. The check that follows covers only the members that are marked as within it. On 16 measured thresholds of dissociative ionisation (of halomethanes, three hydrides and three carbonyls), ωB97M-V is off by a mean of 0.25 eV (2.1%), which passes the limit of 3% that was set beforehand, as do its trends."], "members": [{"member": "e⁻ + ICl → I⁺ + Cl + 2 e⁻", "ωB97M-V": 12.36, "PBE0-D3(BJ)": 12.49, "r²SCAN-D4": 12.49, "B2GP-PLYP-D3(BJ)": 12.23, "CCSD(T)": 12.29}, {"member": "e⁻ + ICl2 → ICl⁺ + Cl + 2 e⁻", "ωB97M-V": 10.77, "PBE0-D3(BJ)": 10.99, "r²SCAN-D4": 11.12, "B2GP-PLYP-D3(BJ)": 10.77, "CCSD(T)": 10.75}, {"member": "e⁻ + ICl3 → ICl2⁺ + Cl + 2 e⁻", "ωB97M-V": 10.48, "PBE0-D3(BJ)": 10.66, "r²SCAN-D4": 10.78, "B2GP-PLYP-D3(BJ)": 10.51, "CCSD(T)": 10.48}], "agreement": {"margin": 0.05, "all methods": {"on_each_member's_sign": {"agree": 3, "disagree": 0}, "on_each_pair's_order": {"agree": 3, "disagree": 0}}, "PBE0-D3(BJ) against ωB97M-V": {"on_each_member's_sign": {"agree": 3, "disagree": 0}, "on_each_pair's_order": {"agree": 3, "disagree": 0}, "mean_difference": 0.177, "mean_absolute_difference_as_percent_of_the_mean_size": 1.6, "mean_absolute_difference_in_changes_between_members_as_percent_of_their_mean_size": 4.8}, "r²SCAN-D4 against ωB97M-V": {"on_each_member's_sign": {"agree": 3, "disagree": 0}, "on_each_pair's_order": {"agree": 3, "disagree": 0}, "mean_difference": 0.26, "mean_absolute_difference_as_percent_of_the_mean_size": 2.3, "mean_absolute_difference_in_changes_between_members_as_percent_of_their_mean_size": 11.7}, "B2GP-PLYP-D3(BJ) against ωB97M-V": {"on_each_member's_sign": {"agree": 3, "disagree": 0}, "on_each_pair's_order": {"agree": 3, "disagree": 0}, "mean_difference": -0.0333, "mean_absolute_difference_as_percent_of_the_mean_size": 0.5, "mean_absolute_difference_in_changes_between_members_as_percent_of_their_mean_size": 8.5}, "CCSD(T) against ωB97M-V": {"on_each_member's_sign": {"agree": 3, "disagree": 0}, "on_each_pair's_order": {"agree": 3, "disagree": 0}, "mean_difference": -0.03, "mean_absolute_difference_as_percent_of_the_mean_size": 0.3, "mean_absolute_difference_in_changes_between_members_as_percent_of_their_mean_size": 3.7}}}, {"quantity": "the threshold at 0 K of dissociative attachment, with the electron on what remains, in eV", "methods_and_checks": ["A threshold is the least energy that an electron has to bring for the parts at rest, with no barrier or resonance calculated, and a negative one means that the step gives out energy. Single points in PySCF, in a triple-zeta basis with diffuse functions (quadruple zeta for CCSD(T)), on ωB97X-D3(BJ) structures, with a shared spin–orbit shift and, unless the value is vertical, zero-point energy. A member may never have been made. Each ion has the lowest form that any start reached. Other isomers weren't searched for, and may lie lower. Thresholds of attachment aren't checked against measurements."], "members": [{"member": "e⁻ + ICl → I⁻ + Cl", "ωB97M-V": -0.89, "PBE0-D3(BJ)": -0.84, "r²SCAN-D4": -0.9, "B2GP-PLYP-D3(BJ)": -0.95, "CCSD(T)": -0.9}, {"member": "e⁻ + ICl2 → ICl⁻ + Cl", "ωB97M-V": -1.66, "PBE0-D3(BJ)": -1.44, "r²SCAN-D4": -1.4, "B2GP-PLYP-D3(BJ)": -1.65, "CCSD(T)": -1.6}, {"member": "e⁻ + ICl3 → ICl2⁻ + Cl", "ωB97M-V": -2.9, "PBE0-D3(BJ)": -2.72, "r²SCAN-D4": -2.69, "B2GP-PLYP-D3(BJ)": -2.93, "CCSD(T)": -2.85}], "agreement": {"margin": 0.05, "all methods": {"on_each_member's_sign": {"agree": 3, "disagree": 0}, "on_each_pair's_order": {"agree": 3, "disagree": 0}}, "PBE0-D3(BJ) against ωB97M-V": {"on_each_member's_sign": {"agree": 3, "disagree": 0}, "on_each_pair's_order": {"agree": 3, "disagree": 0}, "mean_difference": 0.15, "mean_absolute_difference_as_percent_of_the_mean_size": 8.3, "mean_absolute_difference_in_changes_between_members_as_percent_of_their_mean_size": 8.5}, "r²SCAN-D4 against ωB97M-V": {"on_each_member's_sign": {"agree": 3, "disagree": 0}, "on_each_pair's_order": {"agree": 3, "disagree": 0}, "mean_difference": 0.153, "mean_absolute_difference_as_percent_of_the_mean_size": 8.8, "mean_absolute_difference_in_changes_between_members_as_percent_of_their_mean_size": 13.4}, "B2GP-PLYP-D3(BJ) against ωB97M-V": {"on_each_member's_sign": {"agree": 3, "disagree": 0}, "on_each_pair's_order": {"agree": 3, "disagree": 0}, "mean_difference": -0.0267, "mean_absolute_difference_as_percent_of_the_mean_size": 1.8, "mean_absolute_difference_in_changes_between_members_as_percent_of_their_mean_size": 3.5}, "CCSD(T) against ωB97M-V": {"on_each_member's_sign": {"agree": 3, "disagree": 0}, "on_each_pair's_order": {"agree": 3, "disagree": 0}, "mean_difference": 0.0333, "mean_absolute_difference_as_percent_of_the_mean_size": 2.2, "mean_absolute_difference_in_changes_between_members_as_percent_of_their_mean_size": 3.5}}}]}